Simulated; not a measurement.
{"formula": "Cs3Sr2PuO6", "space_group": "C2/m", "property": "magnetic ground state among collinear orders", "method": {"name": "r²SCAN+U (U = 1 eV on Pu)", "program": "dft", "known_error": "Our tests don't give its error for the magnetic order of a compound of Np or Pu, and it can choose the wrong order, or give one to a crystal that really has none."}, "notes": ["The moments are spins alone, and a site's is that within a sphere whose radius is about 0.4 of its atom's shortest bond.", "A label such as O1 counts that element's sites, in the structure's order.", "The values with spin–orbit coupling rest on a further run, with no atom moved and the spins started along c. All the others leave it out. A small change in an actinide's spin doesn't show that the coupling matters little.", "The moments on plutonium are the spins alone, without the orbital moment, which opposes the spin and is usually as large or larger. The real moments on plutonium, and their order, may be quite different, or they may vanish."], "caution": "Some of these results are doubtful; see the notes after them.", "structure": {"cell": {"a": 6.39, "b": 11.055, "c": 7.146, "beta": 107.13}, "sites": [["Cs", "2a", 0, 0, 0], ["Cs", "4g", 0, 0.331, 0], ["Sr", "4h", 0, 0.1664, 0.5], ["Pu", "2d", 0, 0.5, 0.5], ["O", "4i", 0.2698, 0, 0.6753], ["O", "8j", 0.201, 0.3563, 0.6705]], "relaxed_in": "r²SCAN+U (U = 1 eV on Pu)", "starting_structure": "a calculated one from the Alexandria database"}, "values": {"magnetic_order": "ferromagnetic", "kind_of_order_is_decided_in_this_method": false, "net_moment_μB_per_formula_unit": 3.0, "magnetisation_T": 0.14, "site_moments_μB": {"Pu": 2.84, "O1": -0.04, "O2": -0.04}, "with_spin_orbit": {"sizes_of_spin_moments_μB": {"Pu": 2.65}, "net_spin_moment_μB_per_formula_unit": 2.84}, "without_it_on_the_same_k_points": {"sizes_of_spin_moments_μB": {"Pu": 2.84}, "net_spin_moment_μB_per_formula_unit": 3.0}, "list_of_orders": [{"order": "spins opposed in 2/3 of the Pu–Pu pairs at 6.39 Å and all at 7.15 Å", "energy_meV_per_magnetic_atom": -0.2}, {"order": "spins opposed in 2/3 of the Pu–Pu pairs at 6.39 Å and none at 7.15 Å", "energy_meV_per_magnetic_atom": -0.1}, {"order": "spins opposed in none of the Pu–Pu pairs at 6.39 Å and all at 7.15 Å", "energy_meV_per_magnetic_atom": 0.0}, {"order": "parallel spins", "energy_meV_per_magnetic_atom": 0}]}, "ground_state": {"method": "r²SCAN+U", "program": "dft", "energy_above_hull_meV_per_atom": 0}, "notes_on_the_results": {"notes": ["By their coarse meshes of k-points, the list's energies can be several meV off.", "The lowest orders that were compared lie within 1 meV per magnetic atom of each other, so in this method the crystal would order only below about 10 K, if at all, unless other pairs of spins couple more strongly.", "The magnetic order is undecided, since the lowest states are too close to rank with confidence. One of them has opposed spins and no net moment, and the values are for another.", "No state is clearly lower than this one, of those found from seven collinear starts. The list's distances and energies, per Pu, are from rougher runs with fewer k-points, on the structure relaxed from parallel spins. With the full k-points, and relaxed only where that promised a gain, the best other state lies 0.2 meV per Pu lower. That is so slight that parallel spins are shown by convention. The gap depends on the order: in r²SCAN+U and on the same k-points, another state, with opposed spins and no net moment, has a gap that is 0.07 eV wider. The list leaves out the state without moments, which lies at +2234.", "The electrons with a U may settle in several states, and this is the lowest that a search found in this cell. A run that starts from free atoms' orbitals, with high parallel spins, ends instead in another insulating state. That lies 11 meV per atom above the lowest state that a search of the orbitals finds, with both on a starting guess that a learned potential had relaxed and DFT hadn't."]}}